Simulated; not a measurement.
{"formula": "ZnInAsTe", "space_group": "R3m", "property": "point defect", "of": {"defect": "Sn on In's site"}, "method": {"name": "HSE06 supercell at one k-point, with the atoms held where r²SCAN+rVV10 left them after a search in PBEsol, and corrected for its size", "program": "VASP 6.6.1, with our DFT code for the band gap and the permittivities, and pydefect 0.10.1 for the correction", "known_error": "Twenty donors' levels were 0.13 eV from measured ones on average, but the eight deeper than 0.1 eV were 0.3 off and the worst 1.2."}, "notes": ["Charges from +1 to −1 were calculated, in a supercell of 48 atoms whose images lie 11.4 Å apart. There, at one mean-value k-point, away from Γ, VASP relaxed eleven defect structures with PBEsol, and then, with r²SCAN+rVV10, the best at each charge that the defect held. A relaxation stops, often at its first step in the second functional, once it is predicted to gain under 4 meV more in the first or 8 meV in the second, and that gain is counted. One that runs out of steps may have up to 50 meV left. The size correction (after Kumagai and Oba) uses a static permittivity of 12.9.", "Only the nearest neighbours are listed, so longer bonds may be left out.", "A shallow level's depth isn't the hybrid's own, since the model takes its mass and permittivity from the study in r²SCAN.", "The remaining notes are on the crystal's structure and ground state.", "Without spin–orbit coupling, a narrow gap in r²SCAN+rVV10 of a compound of Sb, Te, Hg or Tl can be too wide as well as too narrow.", "With spin–orbit coupling a gap in r²SCAN+rVV10 is usually too narrow, so it needn't be nearer the real one than the gap without."], "values": {"host_band_gap_eV": 1.01, "stable_charges": [1, 0], "transition_levels": [{"charges": "+1/0", "above_valence_band_eV": 1.01, "below_conduction_band_eV": 0.0, "kind": "shallow donor"}]}, "structure": {"cell": {"a": 4.303, "c": 21.095}, "sites": [["Zn", "3a", 0, 0, 0], ["In", "3a", 0, 0, 0.4875], ["As", "3a", 0, 0, 0.1149], ["Te", "3a", 0, 0, 0.6227]], "relaxed_in": "r²SCAN+rVV10", "starting_structure": "a calculated one, made by putting other elements into a structure from the Materials Project or the Crystallography Open Database and relaxing it with the learned potential PET-OMat"}, "ground_state": {"method": "r²SCAN+rVV10", "program": "our DFT code", "energy_above_hull_meV_per_atom": 10, "magnetic_order": "none"}, "notes_on_the_results": {"notes": ["VASP then ran HSE06 on two of the defect's structures and on the perfect cell, with the atoms held. Those are the states that were stable in r²SCAN or might become so, and the hybrid hasn't tested any other charge. The valence-band top is the perfect cell's highest level, moved by r²SCAN's step from its k-point to the true top, and the gap of 1.0 eV is HSE06's by our DFT code. These values leave out spin–orbit coupling, which narrows the ground state's gap by 0.19 eV.", "As the Fermi level rises through the gap, the defect's charge goes from +1 to 0. (+1/0) is shallow: no deeper state of its electron was found, and a hydrogen-like model with a calculated band mass of 0.079 free-electron masses binds it by under 0.01 eV. No negative state was found to be stable in the gap.", "Counting from the valence-band top, the study from r²SCAN+rVV10's energies, in the same gap, has (+1/0) shallow, under 0.01 eV from the conduction-band bottom by a hydrogen-like model.", "At a charge of +1, it has 3 As at 2.62 Å and 1 Te at 2.85 Å, where In had 3 As at 2.62 Å and 1 Te at 2.85 Å."]}, "run_times": {"this_property": ["Our DFT code, r²SCAN single point, 2 runs (4 atoms): 5 s (108 k-points) and 6 s (392 k-points) on 4 vCPUs.", "Our DFT code, r²SCAN single point with band energies, 5 runs (4 atoms, 196 k-points): from 7 s (bands at 4 k-points) to 19 s (bands at 150 k-points) on 4 vCPUs, summing to 52 s.", "Our DFT code, HSE06 single point with band energies (4 atoms, 196 k-points, bands at 2 k-points): 53 s on 16 vCPUs (AMD EPYC).", "Our DFT code, r²SCAN DFPT Γ-point phonons, permittivity and Born charges with their ground state (4 atoms, 392 k-points, further k-points of its own for the field's response): 73 s on 16 vCPUs (AMD EPYC).", "pydefect, finite-size charge corrections, 15 runs: 2 to 3 s each on 4 vCPUs, summing to 33 s.", "Its runs, timed or not, include those on the perfect crystal, and the semilocal search for the defect's structures."]}}